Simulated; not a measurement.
{"formula": "MgMnO2", "space_group": "P2_1/m", "property": "Bader charges", "method": {"name": "r²SCAN+U (U = 1.7 eV on Mn), with Bader's analysis of the density", "program": "our DFT code", "known_error": "In our tests on over 100 crystals, our DFT code's and VASP's mean charges of an element differed by 0.01 e in the median, and by about 0.3 e at most, in perchlorates, where our DFT code's match a calculation with all the electrons."}, "notes": ["Sites are numbered by element in the order of the structure's list, and are given only where an element's atoms differ by 0.05 e or more.", "A Bader charge is not an oxidation state: in a salt it's usually smaller, and in an alloy it also counts how the atoms share the space.", "Our own script averages the atoms' charges, and gives any maximum of the density on a bond between two like atoms of a non-metal or metalloid to those atoms.", "The remaining notes are on the crystal's structure and ground state.", "A non-collinear magnetic order, of which none was calculated, may be lower.", "In our tests on oxides of divalent Mn or Ni, the gap in r²SCAN with a U was mostly too narrow, by up to 1.8 eV.", "r²SCAN+U can choose the wrong magnetic order, or give one to a crystal that really has none."], "caution": "The crystal's structure or ground state is in some doubt; see the notes after the results.", "structure": {"cell": {"a": 7.499, "b": 3.045, "c": 7.55, "beta": 109.65}, "sites": [["Mg", "2e", 0.0622, 0.25, 0.1827], ["Mg", "2e", 0.3106, 0.25, 0.9401], ["Mn", "2e", 0.5604, 0.25, 0.6908], ["Mn", "2e", 0.8156, 0.25, 0.4352], ["O", "2e", 0.0617, 0.25, 0.7018], ["O", "2e", 0.3053, 0.25, 0.4302], ["O", "2e", 0.5647, 0.25, 0.1749], ["O", "2e", 0.8171, 0.25, 0.9419]], "relaxed_in": "r²SCAN+U (U = 1.7 eV on Mn)", "starting_structure": "a calculated one from the Materials Project"}, "values": {"mean_charges_e": {"Mg": 1.75, "Mn": 1.47, "O": -1.61}, "charges_of_unlike_sites_e": {"O1": -1.61, "O2": -1.52, "O3": -1.61, "O4": -1.7}, "mean_basin_volumes_Å3": {"Mg": 4.6, "Mn": 9.3, "O": 13.3}}, "ground_state": {"method": "r²SCAN+U", "program": "our DFT code", "energy_above_hull_meV_per_atom": 19, "magnetic_order": "antiferromagnetic"}, "notes_on_the_results": {"notes": ["The remaining notes are on the crystal's structure and ground state.", "In its magnetic order, a distortion shifts atoms by up to 0.03 Å, which is averaged out in the structure that is given."]}, "run_times": {"this_property": ["Our DFT code, r²SCAN+U single point with Bader charges (32 atoms, 120 k-points, spin-polarised): 1.8 min on 16 vCPUs (Intel Xeon)."]}}